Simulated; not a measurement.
{"formula": "MgHgZn2Se4", "space_group": "I-42m", "property": "Seebeck coefficient against doping and temperature", "of": {"carriers": "electrons"}, "method": {"name": "Boltzmann equation at a constant relaxation time, on r²SCAN's bands with spin–orbit coupling and without rVV10", "program": "The DFT code and BoltzTraP2 26.3.1"}, "notes": ["BoltzTraP2 interpolated the bands from 93 k-points that symmetry leaves distinct, and misses further points near the edges by about 1 meV.", "Each mass is that of one parabolic band with as many electrons and the same conductivity or Seebeck coefficient.", "The values without an axis are for grains of all orientations side by side.", "While one sign of carrier conducts, the coefficient depends on how the relaxation time changes with energy, and not on its length. The second set of values has scattering in proportion to the density of states, which in doped crystals missed measurements by more, nearly always falling short, and sometimes had the wrong sign.", "The highest power factor is sought among the dopings of 10¹⁷ to 10²¹ per cm³ that give the coefficient the carriers' own sign, and leave the Fermi level within 0.5 eV of the gap.", "Doping only moves the Fermi level in the static crystal's bands, which is crude at 10²¹ per cm³. Phonon drag and polarons are left out, and whether the crystal can be so doped or so heated isn't calculated.", "The remaining notes are on the crystal's structure and ground state.", "The gap in r²SCAN+rVV10 is typically 20 to 30% too narrow, by our tests.", "With spin–orbit coupling a gap in r²SCAN+rVV10 is usually too narrow, so it needn't be nearer the real one than the gap without."], "caution": "Some of these results are doubtful; see the notes after them.", "structure": {"cell": {"a": 5.789, "c": 11.845}, "sites": [["Mg", "2a", 0, 0, 0], ["Hg", "2b", 0, 0, 0.5], ["Zn", "4d", 0, 0.5, 0.25], ["Se", "8i", 0.2421, 0.2421, 0.1352]], "relaxed_in": "r²SCAN+rVV10", "starting_structure": "a calculated one from the Alexandria database"}, "values": {"net_doping_per_cm3": [1e+18, 1e+19, 1e+20, 1e+21], "seebeck_coefficient_microvolt_per_K": {"300 K": [-241, -87, -24, null], "600 K": [-332, -153, -48, null], "900 K": [-389, -202, -71, null]}, "seebeck_coefficient_with_scattering_by_density_of_states_microvolt_per_K": {"300 K": [-191, -51, -5, null], "600 K": [-275, -102, -11, null], "900 K": [-326, -142, -20, null]}, "seebeck_coefficient_by_axis_microvolt_per_K": {"a": {"300 K": [-241, -87, -24, null], "600 K": [-332, -153, -48, null], "900 K": [-389, -202, -72, null]}, "c": {"300 K": [-241, -87, -24, null], "600 K": [-332, -153, -47, null], "900 K": [-388, -201, -70, null]}}, "conductivity_over_relaxation_time_1e18_per_ohm_m_s": {"300 K": [0.19, 1.8, 12, null], "600 K": [0.18, 1.7, 12, null], "900 K": [0.16, 1.6, 12, null]}, "conductivity_over_relaxation_time_by_axis_1e18_per_ohm_m_s": {"a": {"300 K": [0.2, 1.8, 12, null], "600 K": [0.18, 1.7, 12, null], "900 K": [0.17, 1.6, 12, null]}, "c": {"300 K": [0.18, 1.7, 11, null], "600 K": [0.17, 1.6, 11, null], "900 K": [0.16, 1.5, 11, null]}}, "undoped_seebeck_coefficient_microvolt_per_K": {"900 K": -555}, "undoped_seebeck_coefficient_with_scattering_by_density_of_states_microvolt_per_K": {"900 K": -768}, "undoped_seebeck_coefficient_by_axis_microvolt_per_K": {"a": {"900 K": -552}, "c": {"900 K": -560}}, "undoped_conductivity_over_relaxation_time_1e18_per_ohm_m_s": {"900 K": 0.00098}, "undoped_conductivity_over_relaxation_time_by_axis_1e18_per_ohm_m_s": {"a": {"900 K": 0.001}, "c": {"900 K": 0.00093}}, "undoped_carriers_of_each_sign_per_cm3": {"900 K": 5100000000000000.0}, "fermi_level_above_the_conduction_band_bottom_eV": {"300 K": [0.0, 0.11, 0.44, null], "600 K": [-0.07, 0.09, 0.43, null], "900 K": [-0.16, 0.05, 0.41, null]}, "conductivity_mass_in_electron_masses": {"300 K": [0.15, 0.16, 0.23, null], "600 K": [0.16, 0.17, 0.24, null], "900 K": [0.17, 0.18, 0.24, null]}, "seebeck_mass_in_electron_masses": {"300 K": [0.14, 0.14, 0.17, null], "600 K": [0.14, 0.15, 0.17, null], "900 K": [0.15, 0.15, 0.18, null]}, "highest_power_factor_over_relaxation_time_1e10_W_per_m_K2_s": {"300 K": 1.4, "600 K": 3.9, "900 K": 7.0}, "doping_at_that_power_factor_per_cm3": {"300 K": 4e+18, "600 K": 1e+19, "900 K": 3e+19}, "seebeck_coefficient_at_that_power_factor_microvolt_per_K": {"300 K": -137, "600 K": -136, "900 K": -136}, "gap_of_these_bands_eV": 1.38}, "ground_state": {"method": "r²SCAN+rVV10", "program": "dft", "energy_above_hull_meV_per_atom": 29, "magnetic_order": "none"}, "notes_on_the_results": {"notes": ["The bands have a gap of 1.38 eV, against a gap of 1.49 eV without spin–orbit coupling.", "Within 0.3 eV of their bottom, the conduction bands have minima at Γ (one valley).", "The undoped values hang on the gap, and the coefficient above all on the assumption that electrons and holes have the same relaxation time. At 900 K they hold only for a perfect crystal, since a real one's defects can outnumber so few carriers. At 300 and 600 K the gap is too wide for the sums to give them.", "A null Seebeck coefficient at one doping is where the Fermi level would lie over 0.5 eV beyond the gap, which wasn't calculated."], "on_the_method": {"known_error": "In our only tests with gaps over 1 eV in r²SCAN, on three oxides and TiCoSb, whose gaps reach 2.2 eV, it fell short of all 14 measured coefficients, typically by a third."}}, "run_times": {"this_property": ["r²SCAN single point, 2 runs (8 atoms): 5 s (75 k-points) and 17 s (200 k-points) on 4 vCPUs (AMD EPYC).", "r²SCAN single point with band energies, 2 runs (8 atoms, 75 k-points): 11 s (bands at 3 k-points) and 13 s (bands at 49 k-points) on 4 vCPUs (AMD EPYC).", "r²SCAN+SOC single point with band energies, 3 runs (8 atoms, 75 k-points): from 17 s (bands at 27 k-points) to 30 s (bands at 62 k-points) on 16 vCPUs (AMD EPYC), summing to 68 s.", "r²SCAN+SOC single point with band energies (8 atoms, 75 k-points, bands at 12 k-points): 36 s on 4 vCPUs (AMD EPYC).", "BoltzTraP2, band interpolation and Boltzmann transport (8 atoms, 12 bands, 93 irreducible k-points): 7 s on 4 vCPUs (Intel Xeon).", "BoltzTraP2, band interpolation and search for valleys (8 atoms, 12 bands, 93 irreducible k-points): 7 s on 4 vCPUs (Intel Xeon).", "Together these used 25 vCPU-minutes."]}}